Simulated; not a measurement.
{"material": "amorphous ZrO₂", "defect": "interstitial Li", "method": "These results are calculated by density functional theory, in the hybrid HSE06 unless a key names another functional. The film is modelled by 6 periodic cells, with no surface, which were chosen from 12 for a low energy and a wide gap. First the learned potential PET-MAD-S 1.6 quenched them from the melt at about 70 K/ps, with springs to keep hot anions from pairing. r²SCAN then aged each by keeping whichever of over 100 local disturbances lowered it, and r²SCAN+rVV10 relaxed it to zero stress. Plain r²SCAN then relaxed its atoms once more. Each site is a random hollow of a cell. The film only relaxes about the defect, and isn't melted or annealed with it, so an impurity that was there during growth may be bonded otherwise. The search can move the defect by a bond or more, and to another place at each charge. Our plane-wave PAW DFT code relaxed each charge at fixed volume and spin, first in r²SCAN (500 eV) from distorted starts and from the neighbouring charges' structures, and then in HSE06 (450 eV) from the best of those, at Γ. Spin–orbit coupling and zero-point motion are left out. Charged cells have Kumagai and Oba's correction, and vertical levels that of Gake et al., both in our own code, with the film's dielectric constants from perturbation theory in r²SCAN, at Γ in one to three of its cells.", "known_error": "In our tests, mostly on vacancies, H and main-group guests in oxides and nitrides, a site's thermodynamic level in HSE06 moved by 0.05 eV in VASP at the same structures (root mean square), by 0.2 in a cell four times as large, and by 0.2 with 60% more starts, which moved a mean of six sites by 0.1. Most hardly moved, and a few by 1 eV or more. Those starts moved HSE06's vertical levels by 0.4 eV, and formation energies in both HSE06 and r²SCAN by 0.2, apart from two sites in Si₃N₄. Where we compared them, HSE06's gaps of such cells lay from about 1.5 eV under measured ones (SiO₂ and AlN) to about 1 over (Nb₂O₅), so whether a level near an edge is in a real film's gap isn't settled.", "check_against_measurements": "In HSE06, eleven vertical levels in amorphous oxides were 0.9 eV from measured absorption, photoemission and detrapping energies (root mean square), which misses our bar of 0.6, though an absorption also has the attraction that these leave out. The error in a change was 1.2 eV, against 2.1 for predicting none. HSE06's thermodynamic levels in two silicate glasses failed against redox potentials in melts: under 80% of pairs were in order, and changes were worse than predicting none. A melt compensates each charge and these cells don't, and the errors follow the defect's charge, by about 1 eV for each unit.", "definitions": "A level is the Fermi level at which two relaxed charges are equal in energy, whatever barrier lies between them. A vertical level keeps the atoms of its first charge, and has no attraction between electron and hole. Each method's edges are its own highest filled and lowest empty levels of the same cell with nothing added. They can be tail states, and they and the film's own traps can lie on the miscoordinated atoms that a fast quench leaves. U is the level at which a charge gains an electron less that at which it loses one. It is given only at sites where every carrier is on or beside the defect, and the spin on the Li changes in both steps with no bond between anions made or broken, so its mean needn't be the difference of the mean levels. A carrier counts as spread if under about half of it lies in a sphere of 15 atoms' volume. So small a cell can't hold a shallow, hydrogen-like state. A state with no unpaired electron is spin-restricted. Each method has its own state of each charge, which is the lowest that it found, except that one with a spread carrier has to be 0.7 eV lower to count, and one with a carrier trapped elsewhere 0.5 eV. Charges that weren't tried can be lower, as the film itself can trap further carriers. A bond is any contact within 0.45 Å of the covalent radii's sum that no third atom bridges at over 80°. Formation energies have the Fermi level at the method's own valence edge, and exchange atoms with bcc Li. They leave out what the glass itself gained, where undoing the defect shows a gain. If the Li held all the change, its formal valence would be the charge. An atom's spin or share is that in its Voronoi cell.", "charges_tried": ["+1", "0"], "site": "5 of 6", "place_angstrom": [0.32, 4.45, 3.35], "the_host_cells_atoms_by_number_of_bonds_in_r2scan": {"O": {"2": 2, "3": 42, "4": 27, "5": 1}, "Zr": {"5": 1, "6": 13, "7": 16, "8": 6}}, "structure_before_relaxing_made_from_the_r2scan_host": {"lattice_angstrom": [[11.204, 0.225, 0.148], [0.222, 10.818, -0.21], [0.147, -0.21, 11.094]], "positions_angstrom": {"O1": [10.89, 10.2, 6.5], "O2": [0.36, 4.47, 8.98], "O3": [2.7, 1.7, 4.26], "O4": [1.97, 10.28, 7.81], "O5": [10.08, 2.82, 10.54], "O6": [5.48, 2.83, 4.78], "O7": [5.04, 0.45, 3.21], "O8": [6.17, 8.89, 4.09], "O9": [1.92, 9.09, 10.5], "O10": [4.14, 3.15, 9.76], "O11": [0.84, 1.11, 2.37], "O12": [7.77, 1.85, 2.73], "O13": [2.63, 1.55, 0.39], "O14": [1.19, 3.8, 0.32], "O15": [4.67, 7.08, 9.78], "O16": [3.24, 2.9, 6.46], "O17": [1.28, 7.68, 4.29], "O18": [2.52, 5.21, 7.84], "O19": [7.47, 0.06, 6.06], "O20": [2.7, 5.44, 1.47], "O21": [10.28, 1.81, 4.56], "O22": [6.87, 7.38, 0.7], "O23": [0.3, 4.13, 6.04], "O24": [10.19, 2.56, 7.76], "O25": [10.8, 9.93, 1.43], "O26": [4.38, 7.54, 1.71], "O27": [7.12, 6.85, 3.22], "O28": [11.03, 7.25, 10.78], "O29": [4.79, 0.23, 5.97], "O30": [9.69, 4.94, 4.52], "O31": [9.7, 10.87, 9.05], "O32": [9.7, 5.46, 0.85], "O33": [10.07, 2.91, 2.05], "O34": [9.14, 7.84, 1.9], "O35": [2.51, 10.11, 5.38], "O36": [2.15, 5.13, 4.26], "O37": [9.0, 8.88, 10.55], "O38": [9.23, 0.97, 0.76], "O39": [6.36, 2.26, 7.9], "O40": [8.51, 8.19, 6.68], "O41": [6.8, 10.05, 9.03], "O42": [8.43, 10.26, 3.4], "O43": [9.81, 7.74, 4.38], "O44": [4.18, 0.34, 8.48], "O45": [7.2, 5.64, 5.64], "O46": [0.42, 6.78, 6.59], "O47": [3.89, 7.79, 4.62], "O48": [4.35, 9.53, 10.66], "O49": [1.83, 1.82, 8.64], "O50": [10.95, 10.18, 3.94], "O51": [1.6, 7.66, 1.62], "O52": [2.91, 10.03, 2.82], "O53": [8.48, 4.42, 7.31], "O54": [7.82, 2.66, 5.45], "O55": [4.72, 5.53, 3.45], "O56": [4.66, 5.13, 5.95], "O57": [5.74, 7.42, 6.9], "O58": [7.32, 7.23, 9.29], "O59": [0.99, 1.46, 6.32], "O60": [2.79, 7.69, 7.61], "O61": [0.53, 0.34, 10.2], "O62": [7.14, 1.96, 10.75], "O63": [0.31, 8.46, 8.47], "O64": [6.81, 9.99, 0.74], "O65": [9.6, 6.25, 8.82], "O66": [7.54, 4.67, 2.09], "O67": [2.15, 6.25, 10.26], "O68": [5.98, 4.94, 8.21], "O69": [3.77, 3.03, 2.38], "O70": [11.19, 6.23, 2.79], "O71": [7.97, 4.44, 10.28], "O72": [5.27, 4.54, 0.44], "Zr73": [6.42, 3.89, 6.37], "Zr74": [3.07, 7.94, 0.08], "Zr75": [6.74, 1.24, 4.27], "Zr76": [5.82, 5.89, 1.76], "Zr77": [6.13, 8.51, 10.31], "Zr78": [9.62, 4.12, 9.04], "Zr79": [8.42, 3.24, 0.89], "Zr80": [3.2, 1.03, 2.34], "Zr81": [0.26, 2.06, 0.53], "Zr82": [7.96, 0.06, 10.62], "Zr83": [11.11, 0.8, 8.26], "Zr84": [11.08, 8.49, 2.81], "Zr85": [0.84, 6.49, 8.65], "Zr86": [8.92, 6.85, 10.73], "Zr87": [10.99, 9.47, 10.43], "Zr88": [6.07, 3.49, 9.68], "Zr89": [9.68, 0.8, 2.75], "Zr90": [4.27, 6.28, 7.85], "Zr91": [3.67, 3.69, 4.51], "Zr92": [6.09, 0.3, 7.6], "Zr93": [0.67, 5.75, 0.69], "Zr94": [7.34, 8.83, 2.36], "Zr95": [0.93, 0.61, 4.47], "Zr96": [1.55, 3.49, 7.53], "Zr97": [9.26, 9.5, 5.44], "Zr98": [7.84, 6.55, 7.5], "Zr99": [3.29, 3.73, 0.51], "Zr100": [2.96, 0.88, 6.88], "Zr101": [2.69, -0.08, 9.9], "Zr102": [9.7, 3.31, 5.79], "Zr103": [1.42, 8.63, 6.53], "Zr104": [9.01, 5.92, 2.86], "Zr105": [5.75, 6.85, 4.9], "Zr106": [2.85, 6.77, 3.14], "Zr107": [4.32, 9.78, 4.24], "Zr108": [0.25, 5.83, 4.84], "Li109": [0.32, 4.45, 3.35]}}, "gap_in_hse06_ev": 5.26, "gap_in_r2scan_ev": 4.09, "levels": [{"charges": "+1/0", "above_valence_edge_in_hse06_ev": 4.67, "below_conduction_edge_in_hse06_ev": 0.59, "above_valence_edge_in_r2scan_ev": 3.78, "notes_on_hse06": ["Here a carrier lies mainly on the film's atoms beyond the defect's first neighbours at charge 0, in a trap that the film has anyway or that the defect made."]}], "states_in_hse06": [{"charge": "+1", "unpaired_electrons": 0, "lowest_of_the_charges_tried_at_fermi_levels": "below 4.67 eV", "formation_energy_in_r2scan_ev": -4.07, "correction_included_in_hse06_ev": 0.14, "bonds_of_the_added_Li": "O at 1.78, O at 1.96, O at 2.21, O at 2.27 Å", "unpaired_electrons_tried_in_either_method": [0], "starts": {"HSE06": 1, "r²SCAN": 8}, "largest_force_ev_per_angstrom": 0.032, "relaxed_positions_of_atoms_that_moved_over_0.15_angstrom": {"O21": [10.37, 1.93, 4.51], "O30": [9.8, 4.83, 4.39], "O52": [2.82, 10.15, 2.92], "Li109": [-0.09, 3.14, 3.25]}}, {"charge": "0", "unpaired_electrons": 1, "carriers": "some trapped elsewhere in the film", "lowest_of_the_charges_tried_at_fermi_levels": "above 4.67 eV", "formation_energy_in_r2scan_ev": -0.29, "bonds_of_the_added_Li": "O at 1.78, O at 1.94, O at 2.18, O at 2.29 Å", "atoms_with_most_spin": [{"atom": "Zr82", "spin": 0.35, "from_the_added_atom_angstrom": 6.0, "bonds": "O at 2.04, O at 2.10, O at 2.10, O at 2.13, O at 2.19, O at 2.29 Å"}, {"atom": "Zr92", "spin": 0.27, "from_the_added_atom_angstrom": 7.2, "bonds": "O at 2.00, O at 2.04, O at 2.10, O at 2.13, O at 2.18 Å"}], "unpaired_electrons_tried_in_either_method": [1], "starts": {"HSE06": 3, "r²SCAN": 15}, "largest_force_ev_per_angstrom": 0.025, "relaxed_positions_of_atoms_that_moved_over_0.15_angstrom": {"O21": [10.37, 1.93, 4.52], "O30": [9.79, 4.82, 4.39], "O41": [6.72, 9.89, 9.04], "O52": [2.81, 10.17, 2.94], "Li109": [-0.13, 3.14, 3.26]}}]}